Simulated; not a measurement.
{"formula": "Rb2NbCl6", "space_group": "I4/mmm", "property": "relaxed structure and formation energy", "method": {"name": "r²SCAN+rVV10", "program": "dft", "known_error": "On compounds with a large volume per atom in our tests, it missed measured formation enthalpies by 0.06 eV per atom and volumes by 1.7% on average. Its competing phases and elements may have used one too. Put on one zero, their energies agreed within 0.13 meV per atom in nine of ten, but about one magnetic run in fifty ended in another state."}, "notes": ["A learned potential took the relaxation's first steps, and DFT finished it. No distortion of lower symmetry was looked for, except any that an order of spins or orbitals brings, so the crystal may be unstable against one.", "The hull is built from a list of measured and predicted phases of these elements, in the same method. Most of those were relaxed by a learned potential and then loosely by DFT, which in a few left the potential's cell as it was.", "In our tests the cohesive energies of 22 transition metals missed by 0.4 eV per atom on average, and a compound carries its elements' errors in proportion.", "A label such as Cl1 counts that element's sites, in the structure's order.", "The formation energy is relative to bcc Rb, bcc Nb and Cl₂ molecules.", "Its gap is called direct or indirect in the zone of the magnetic cell, which is twice as large as the crystal's primitive cell and folds its bands.", "Without a U, the gap in r²SCAN+rVV10 of a compound with moments on an open d shell can be several times too narrow.", "r²SCAN+rVV10 can choose the wrong magnetic order, or give one to a crystal that really has none."], "structure": {"cell": {"a": 7.217, "c": 9.487}, "sites": [["Rb", "4d", 0, 0.5, 0.25], ["Nb", "2a", 0, 0, 0], ["Cl", "4e", 0, 0, 0.2507], ["Cl", "8h", 0.2393, 0.2393, 0]], "relaxed_in": "r²SCAN+rVV10", "before_relaxation": {"source": "a calculated one from the Materials Project", "space_group": "I4/mmm", "cell": {"a": 7.261, "c": 9.899}, "sites": [["Rb", "4d", 0, 0.5, 0.25], ["Nb", "2a", 0, 0, 0], ["Cl", "4e", 0, 0, 0.2439], ["Cl", "8h", 0.2382, 0.2382, 0]]}}, "values": {"formation_energy_eV_per_atom": -2.007, "energy_above_hull_meV_per_atom": 0, "cohesive_energy_eV_per_atom": 3.82, "band_gap_eV": 0.4, "gap_is_direct": true, "least_direct_gap_eV": 0.4, "density_g_per_cm3": 3.2, "volume_Å3_per_atom": 27.45, "magnetic_order": "antiferromagnetic", "kind_of_order_is_decided_in_this_method": true, "net_moment_μB_per_formula_unit": 0.0, "dimensions_of_bonding": 3, "is_polar": false, "nearest_neighbours_Å": {"Nb–Cl": 2.38, "Rb–Cl": 3.49}, "neighbours": {"Rb": "12 Cl (8 at 3.49 and 4 at 3.61 Å) [RbCl₁₂ cuboctahedron]", "Nb": "6 Cl (2 at 2.38 and 4 at 2.44 Å) [NbCl₆ octahedron]", "Cl1": "1 Nb at 2.38 Å and 4 Rb at 3.61 Å", "Cl2": "1 Nb at 2.44 Å and 4 Rb at 3.49 Å"}, "lowest_mixture_of_other_formulas": [{"formula": "RbNbCl6", "space_group": "C2/c", "share_of_atoms": 0.444, "formation_energy_eV_per_atom": -1.826, "structure_is_from": "the Materials Project"}, {"formula": "Rb3Nb2Cl9", "space_group": "P6_3/mmc", "share_of_atoms": 0.389, "formation_energy_eV_per_atom": -1.964, "structure_is_by_analogy": true}, {"formula": "RbCl", "space_group": "Pm-3m", "share_of_atoms": 0.167, "formation_energy_eV_per_atom": -2.282, "structure_is_from": "the Materials Project"}], "energy_above_that_mixture_meV_per_atom": -51}, "measured": ["Measured on Rb2NbCl6 (Fm-3m): formation enthalpy -1619 kJ/mol."], "notes_on_the_results": {"notes": ["The RbCl in the mixture lies 5 meV per atom below its usual form, which is in space group Fm-3m (COD 9009736).", "Another structure of this formula, one from the Materials Project in space group Fm-3m, lies 1 meV per atom above the crystal, which counts as a tie, and has nearly the same volume.", "The relaxed crystal is itself among the listed phases, one from the Materials Project, and the Materials Project or the COD lists a sample in its space group."]}, "run_times": {"relaxation_and_ground_state": ["r²SCAN+rVV10 single point, 9 runs: from 5 s (9 atoms, 75 k-points, light settings) to 21 s (9 atoms, 6×6×6 k-mesh, spin-polarised) on 4 vCPUs, summing to 93 s.", "r²SCAN+rVV10 single point, 2 runs (18 atoms, spin-polarised, light settings): 8 s (48 k-points) and 14 s (64 k-points) on 16 vCPUs (AMD EPYC).", "r²SCAN+rVV10 single point (18 atoms, 72 k-points, spin-polarised): 3 s on one H100 GPU.", "r²SCAN+rVV10 relaxation (9 atoms, 75 k-points, spin-polarised, 6 steps): 16 s on 4 vCPUs (Intel Xeon 6975P-C).", "r²SCAN+rVV10 single point with band energies (18 atoms, 72 k-points, bands at 56 k-points, spin-polarised): 29 s on 16 vCPUs (Intel Xeon).", "r²SCAN+rVV10 single point with band energies (18 atoms, 72 k-points, bands at 4 k-points, spin-polarised): 21 s on 4 vCPUs (AMD EPYC 9R45).", "Together these used 22 vCPU-minutes and 3 s of an H100."]}}